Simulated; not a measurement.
{"formula": "Ag2HgGeO4", "space_group": "Fmm2", "property": "Seebeck coefficient against doping and temperature", "of": {"carriers": "electrons"}, "method": {"name": "Boltzmann equation at a constant relaxation time, on r²SCAN's bands with spin–orbit coupling", "program": "The DFT code and BoltzTraP2 26.3.1", "known_error": "In our tests on six undoped semimetals at 300 K, it had the wrong sign in four, and missed the measured coefficients by 9 to 177 μV/K. In later tests with the DFT code on ScAs and WSi₂, whose bands overlap by over 1 eV, it had the right signs, and missed their small coefficients by up to 7 μV/K. Our only test on a doped crystal whose bands overlap by over 0.1 eV in r²SCAN was Cu₃SbSe₄, which is really a semiconductor, and there it missed measured coefficients by up to 340 μV/K."}, "notes": ["BoltzTraP2 interpolated the bands from 353 k-points that symmetry leaves distinct, and misses further points near the edges by about 2 meV.", "Each mass is that of one parabolic band with as many electrons and the same conductivity or Seebeck coefficient. Those are of the electrons alone, and count the undoped crystal's own among them.", "The values without an axis are for grains of all orientations side by side.", "While one sign of carrier conducts, the coefficient depends on how the relaxation time changes with energy, and not on its length. The second set of values has scattering in proportion to the density of states, which in doped crystals missed measurements by more, nearly always falling short, and sometimes had the wrong sign. Among undoped semimetals it had the measured sign in CoSi, NbP, NbAs, TaAs and ScAs, but on r²SCAN's bands not in Fe₂VAl.", "Doping only moves the Fermi level in the static crystal's bands, which is crude at 10²¹ per cm³. Phonon drag and polarons are left out, and whether the crystal can be so doped or so heated isn't calculated.", "The remaining notes are on the crystal's structure and ground state.", "r²SCAN puts Cu's and Ag's filled d levels too high, so such a compound's gap is typically 0.8 to 1.5 eV too narrow, and can close."], "caution": "Some of these results are doubtful; see the notes after them.", "structure": {"cell": {"a": 6.661, "b": 6.844, "c": 10.677}, "sites": [["Ag", "8b", 0.25, 0.25, 0], ["Hg", "4a", 0, 0, 0.2181], ["Ge", "4a", 0, 0, 0.7631], ["O", "8c", 0, 0.201, 0.658], ["O", "8d", 0.2179, 0, 0.8548]], "relaxed_in": "r²SCAN", "starting_structure": "a calculated one from the Alexandria database"}, "values": {"net_doping_per_cm3": [1e+18, 1e+19, 1e+20, 1e+21], "seebeck_coefficient_microvolt_per_K": {"300 K": [-20, -24, -37, null], "600 K": [-48, -48, -55, null], "900 K": [-64, -64, -67, null]}, "seebeck_coefficient_with_scattering_by_density_of_states_microvolt_per_K": {"300 K": [-50, -46, -14, null], "600 K": [-42, -41, -30, null], "900 K": [-43, -43, -37, null]}, "seebeck_coefficient_by_axis_microvolt_per_K": {"a": {"300 K": [-13, -18, -38, null], "600 K": [-43, -44, -54, null], "900 K": [-61, -61, -65, null]}, "b": {"300 K": [-18, -22, -33, null], "600 K": [-43, -44, -50, null], "900 K": [-58, -59, -61, null]}, "c": {"300 K": [-34, -37, -44, null], "600 K": [-65, -66, -68, null], "900 K": [-80, -80, -80, null]}}, "conductivity_over_relaxation_time_1e18_per_ohm_m_s": {"300 K": [5.4, 5.5, 8.8, null], "600 K": [9.2, 9.3, 11, null], "900 K": [14, 14, 15, null]}, "conductivity_over_relaxation_time_by_axis_1e18_per_ohm_m_s": {"a": {"300 K": [4.1, 4.2, 6.7, null], "600 K": [7.1, 7.2, 8.7, null], "900 K": [11, 11, 12, null]}, "b": {"300 K": [9.0, 9.1, 14, null], "600 K": [14, 15, 17, null], "900 K": [21, 21, 23, null]}, "c": {"300 K": [3.1, 3.2, 5.7, null], "600 K": [5.9, 6.0, 7.6, null], "900 K": [9.4, 9.5, 11, null]}}, "undoped_seebeck_coefficient_microvolt_per_K": {"300 K": -20, "600 K": -47, "900 K": -64}, "undoped_seebeck_coefficient_with_scattering_by_density_of_states_microvolt_per_K": {"300 K": -51, "600 K": -42, "900 K": -43}, "undoped_seebeck_coefficient_by_axis_microvolt_per_K": {"a": {"300 K": -12, "600 K": -43, "900 K": -61}, "b": {"300 K": -18, "600 K": -43, "900 K": -58}, "c": {"300 K": -34, "600 K": -65, "900 K": -80}}, "undoped_conductivity_over_relaxation_time_1e18_per_ohm_m_s": {"300 K": 5.4, "600 K": 9.1, "900 K": 14}, "undoped_conductivity_over_relaxation_time_by_axis_1e18_per_ohm_m_s": {"a": {"300 K": 4.1, "600 K": 7.1, "900 K": 11}, "b": {"300 K": 9.0, "600 K": 14, "900 K": 21}, "c": {"300 K": 3.1, "600 K": 5.9, "900 K": 9.4}}, "undoped_carriers_of_each_sign_per_cm3": {"300 K": 4.9e+19, "600 K": 1e+20, "900 K": 1.7e+20}, "fermi_level_above_the_conduction_band_bottom_eV": {"300 K": [0.17, 0.17, 0.26, null], "600 K": [0.25, 0.25, 0.3, null], "900 K": [0.33, 0.33, 0.37, null]}, "conductivity_mass_in_electron_masses": {"300 K": [0.28, 0.28, 0.33, null], "600 K": [0.33, 0.34, 0.36, null], "900 K": [0.38, 0.38, 0.39, null]}, "seebeck_mass_in_electron_masses": {"300 K": [0.24, 0.24, 0.27, null], "600 K": [0.28, 0.28, 0.3, null], "900 K": [0.32, 0.32, 0.33, null]}, "highest_power_factor_over_relaxation_time_1e10_W_per_m_K2_s": {"300 K": 1.2, "600 K": 4.2, "900 K": 8.7}, "doping_at_that_power_factor_per_cm3": {"300 K": 1e+20, "600 K": 3e+20, "900 K": 4e+20}, "seebeck_coefficient_at_that_power_factor_microvolt_per_K": {"300 K": -35, "600 K": -48, "900 K": -58}, "overlap_of_these_bands_eV": 0.12}, "ground_state": {"method": "r²SCAN", "program": "dft", "energy_above_hull_meV_per_atom": 72, "magnetic_order": "none"}, "notes_on_the_results": {"notes": ["The undoped crystal's own electrons and holes change the coefficient by 10 μV/K or more up to 10¹⁹ per cm³ at 300 K, up to 10²⁰ at 600 K and up to 10²⁰ at 900 K, and the second set's often at heavier doping and lower temperature too. Those values hang on the overlap, and on giving electrons and holes the same relaxation time. r²SCAN can close a real gap. HSE06 gives these bands a gap of 0.81 eV.", "The bands have an overlap of 0.12 eV, against an overlap of 0.10 eV without spin–orbit coupling. A narrow gap or an overlap can change much with the method, and these results with it.", "Within 0.3 eV of their bottom, the conduction bands have minima at Γ (one valley).", "If the real crystal has a gap, even HSE06 may leave it too narrow or closed, since the structure was relaxed without one, which can move the bonds that set it.", "The undoped values hang on the overlap, and the coefficient above all on the assumption that electrons and holes have the same relaxation time.", "A null Seebeck coefficient at one doping is where the Fermi level would lie over 0.5 eV beyond the overlap, which wasn't calculated.", "The highest power factor is sought among the dopings of 10¹⁷ to 10²¹ per cm³ that give the coefficient the carriers' own sign, and leave the Fermi level within 0.5 eV of the overlap. At 300, 600 and 900 K its coefficient is under 100 μV/K in size, so the carriers' own conduction of heat would leave a poor thermoelectric."]}, "run_times": {"this_property": ["r²SCAN+SOC single point with band energies, 4 runs (8 atoms, 480 k-points): from 21 s (bands at 71 k-points) to 37 s (bands at 205 k-points) on 16 vCPUs (AMD EPYC), summing to 1.8 min.", "BoltzTraP2, band interpolation and Boltzmann transport (8 atoms, 14 bands, 353 irreducible k-points): 34 s on 4 vCPUs (Intel Xeon).", "BoltzTraP2, band interpolation and search for valleys (8 atoms, 14 bands, 353 irreducible k-points): 24 s on 4 vCPUs (Intel Xeon).", "Together these used 32 vCPU-minutes."]}}